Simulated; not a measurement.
{"formula": "NaBS2O8", "space_group": "P2/c", "property": "point defect", "of": {"defect": "Si on B's site"}, "method": {"name": "r²SCAN supercell at one k-point, searched from several starting structures in PBEsol, corrected for its size, and set against HSE06's band edges", "program": "VASP 6.6.1, with our DFT code for the band edges and the permittivity, and pydefect 0.10.1 for the correction"}, "notes": ["Charges from +1 to −1 were calculated, in a supercell of 96 atoms whose images lie 11.0 Å apart. There, at one mean-value k-point, away from Γ, VASP relaxed twelve defect structures with PBEsol, and then, with r²SCAN, the best at each charge that the defect held. A relaxation stops, often at its first step in the second functional, once it is predicted to gain under 4 meV more in the first or 8 meV in the second, and that gain is counted. One that runs out of steps may have up to 50 meV left. The size correction (after Kumagai and Oba) uses a static permittivity of 3.4 to 5.9 by axis.", "The remaining notes are on the crystal's structure and ground state.", "The gap in r²SCAN is typically 20 to 30% too narrow, by our tests."], "caution": "Some of these results are doubtful; see the notes after them.", "structure": {"cell": {"a": 5.513, "b": 7.535, "c": 7.77, "beta": 108.78}, "sites": [["Na", "2e", 0, 0.066, 0.25], ["B", "2f", 0.5, 0.5457, 0.25], ["S", "4g", 0.3685, 0.2746, 0.0051], ["O", "4g", 0.1628, 0.1535, 0.9927], ["O", "4g", 0.3224, 0.4422, 0.1038], ["O", "4g", 0.3257, 0.3406, 0.8111], ["O", "4g", 0.3747, 0.2121, 0.4131]], "relaxed_in": "r²SCAN", "starting_structure": "a calculated one from the Materials Project"}, "values": {"host_band_gap_eV": 8.24, "stable_charges": [1, -1], "transition_levels": [{"charges": "+1/-1", "above_valence_band_eV": 4.59, "below_conduction_band_eV": 3.65}], "formation_energy_with_fermi_level_at_valence_band_top_eV": {"+1": -1.77, "0": 3.23, "-1": 7.42}, "formation_energy_with_fermi_level_in_mid_gap_eV": 2.36, "growth_for_these_energies": {"favours_the_defect": "most", "chemical_potentials_from_elements_at_0_K_eV": {"Si": -5.88, "B": -4.39}, "in_equilibrium_with": ["elemental S", "solid Na₂S₂O₇ from the Materials Project", "solid SiO₂ from the Materials Project", "solid Na₂SiS₆O₂₁ from the Materials Project"]}, "capture_of_a_carrier": {"charge_before": -1, "captures": "hole", "zero_phonon_line_eV": 4.19, "relaxation_energy_eV": 1.68, "mean_phonon_energy_meV": 67, "huang_rhys_factor": null, "classical_barrier_to_nonradiative_capture_eV": 0.93, "emission_peak_if_radiative_eV": 2.51, "emission_width_at_300_K_eV": 0.85}}, "ground_state": {"method": "r²SCAN", "program": "our DFT code", "energy_above_hull_meV_per_atom": 0, "magnetic_order": "none"}, "notes_on_the_results": {"notes": ["Aligned by the mean electrostatic potential, HSE06's valence-band top lies 0.87 eV below r²SCAN's, and its conduction-band bottom 0.36 eV above r²SCAN's, whose gap is 7.01 eV with the supercell's settings. Unless it is said below, a deep level stays put while those edges move, so its depth changes by that edge's shift.", "The level (+1/−1) takes more than one electron at once (negative U), and there the charge 0 lies 0.40 eV higher.", "At a charge of +1, it has 4 O at 1.62 Å, where B had 4 O at 1.47 Å. At a charge of −1, it has 4 O at 1.51 to 1.69 Å, where B had 4 O at 1.47 Å, and lies 0.6 Å off the site, and 3 O atoms have moved 0.9 to 1.1 Å off their sites.", "At a charge of −1 the defect can capture a hole from the valence-band top, which frees 4.19 eV. The atoms then move, by 5.4 amu^½ Å in mass-weighted distance, and give 1.68 eV to phonons, so the emission peaks at 2.51 eV. Of that relaxation, 0.39 eV is the correction for the cell's size, mostly for the ions' polarisation beyond it. The motion and its forces are only those within the cell. By the forces that set off that motion, the phonons' mean energy is 67 meV, and so the Huang–Rhys factor is 25. That makes the band 0.79 eV wide at half its height in the cold, and 0.85 eV at 300 K. The two states' parabolas cross 0.93 eV up, which is the classical barrier to capture without light. Any error in HSE06's gap passes into these energies. This capture is at the level (0/−1), 4.19 eV above the valence-band top and 4.06 eV below the conduction-band bottom. That isn't among the levels above, since the state at a charge of 0 misses being stable by 0.40 eV where it comes nearest. In that state, with one unpaired electron and 81% of the atoms' spin on one S and two O, it has 4 O at 1.54 to 1.67 Å, where B had 4 O at 1.47 Å, and lies 0.4 Å off the site. Stiff modes rule the phonons' mean energy, and far softer ones the atoms' motion, so that Huang–Rhys factor can't be trusted. The hole is taken from its band's edge, though by this method it first traps itself in this crystal, by 1.14 eV, which would lower the zero-phonon line by as much. In our tests in GaN, this method's emission peaks were 0.15 to 0.9 eV too low.", "O₂ is taken as no richer than at 1000 K and 1 bar, and all else is at 0 K. With the Fermi level less than 1.77 eV above the valence-band top, or less than 0.83 eV below the conduction-band bottom, its energy is below zero, so it would form until it had pushed the Fermi level back.", "Only the nearest neighbours are listed, so longer bonds may be left out. HSE06 often makes so wide a gap too narrow, by a few tenths of an eV or, in the widest, by over 2 eV, so levels may lie further from one edge or both than is given, and one just inside the true gap may be missed. The edges' error also passes into the formation energies of charged states, and of those with a shallow or localised carrier."], "on_the_method": {"known_error": "Twenty donors' levels were 0.15 eV from measured ones on average, but the seven deeper than 0.1 eV were 0.4 off and the worst 1.4; formation energies were 0.5 eV off for Schottky and Frenkel pairs, nearly all in halides, and a like calculation of neutral oxygen vacancies was 0.8 eV off."}}, "run_times": {"this_property": ["Our DFT code, r²SCAN single point (24 atoms, 36 k-points): 21 s on 4 vCPUs (Intel Xeon).", "Our DFT code, HSE06 single point (24 atoms, 20 k-points): 26 s on 16 vCPUs (AMD EPYC).", "Our DFT code, r²SCAN single point with band energies (24 atoms, 72 k-points, bands at 4 k-points): 4 s on 16 vCPUs (AMD EPYC).", "Our DFT code, r²SCAN DFPT Γ-point phonons, permittivity and Born charges with their ground state (24 atoms, 36 k-points, further k-points of its own for the field's response): 44 s on 16 vCPUs (AMD EPYC).", "pydefect, finite-size charge corrections, 12 runs: 2 to 4 s each on 4 vCPUs (Intel Xeon), summing to 34 s.", "Its runs, timed or not, include those on the perfect crystal, and any on an element, but not those behind its hull of competing phases."]}}